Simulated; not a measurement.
{"molecule": "MnI(CO)", "what": "How carbonyliodomanganese ionises, takes up an electron and breaks into ions, in the gas", "formula": "CIMnO", "ligands": {"CO": "carbonyl"}, "about": "Each species is calculated as one molecule in vacuum, in its lowest form found. Molecules are chosen to fill series, and some have never been made.", "series": ["The ions of MI(CO), in the gas", "The ions of Mn(CO)X, in the gas", "The ions of MnI(CO)ₙ, in the gas", "Ions by the loss of I from MI(CO), in the gas", "Ions by the loss of X from Mn(CO)X, in the gas", "Ions by the loss of I from MnI(CO)ₙ, in the gas", "Ions by the loss of CO from MI(CO), in the gas", "Ions by the loss of CO from Mn(CO)X, in the gas", "Ions by the loss of CO from MnI(CO)ₙ, in the gas"], "method": {"program": "PySCF 2.15.1, with density fitting. Our own code converges most of its orbitals, by direct minimisation, moves the atoms, and does some of its sums in a faster order.", "structures": "Relaxed in ωB97X-D3(BJ) and def2-TZVP (def2-SVP on C and H past 12 atoms), with core potentials beyond Kr, and with diffuse s and p functions for an anion. Differences of its forces gave the harmonic vibrations. Hirshfeld's charges and spins rest on spherical, spin-restricted Hartree–Fock atoms in their ground configurations, with fractional fillings.", "search": "A neutral's shapes, conformers and spins were searched with the learned potential OrbMol-v2, and then with DFT. Each ion was relaxed in its likely spins, first in def2-SVP, from the neutral's structure, from forms that the potential proposed and, with up to 8 atoms, from stretched and bent ones. It's the lowest form that any start reached, even if its bonds changed. Other isomers weren't searched for, and may lie lower. For Mn(CO)⁺ and Mn(CO)⁻, a low form with other bonds that the search had passed over was then tried in ωB97M-V. Whatever its spin, such a further form is given only if, with the shared terms, it's over 0.05 eV below the first in ωB97M-V, and below it in another functional too.", "energies": "Differences of single points on those structures, with all electrons and scalar relativity (X2C), in x2c-TZVPPall with diffuse s, p and d functions (on H, x2c-TZVPall with a diffuse s). Each electronic state is the lowest found in ωB97X-D3(BJ), and the other methods start from it. Open shells are unrestricted, and so is a singlet where that was found to lower it. The main method is ωB97M-V, whose VV10 term is added after convergence, and B2GP-PLYP is a double hybrid. Each species has the spin that is lowest in ωB97M-V, unless all three other functionals put another lower. PBE0, and r²SCAN more so, tend to spread a hole or an extra electron too widely, which makes such ions too stable. An anion counts only if it holds its electron, in ωB97M-V and at its own structure, since the energy of one that doesn't depends on the basis.", "CCSD(T)": "On BHandHLYP's determinant of the same state, in x2c-QZVPPall with diffuse s to f functions (on H, x2c-TZVPPall with diffuse s and p). The empty orbitals are cut to the natural ones with fillings over about 10⁻⁴, and MP2 adds the rest. The valence is correlated, with the outer core of groups 1 to 12 and the filled d shell of groups 13 and 14. It isn't extrapolated to a complete basis.", "shared_terms": "Every method's value includes the same spin–orbit shift, from two-component X2C with Boettger's screening, in a split-valence basis, with 30% exact and 70% non-collinear Slater exchange, whose spin part is scaled where a transition metal's spin would otherwise change. In tests that scaling itself lowered a state by up to 0.14 eV (2% of an ionisation energy), and which states had it isn't recorded. The shift can also miss much of a degenerate level's lowering, which matters most in small radicals of heavy metals. Adiabatic values and thresholds are for 0 K, with the same unscaled zero-point energies. Vertical ones have none. An affinity is positive where the anion lies below the neutral.", "neutrals_whose_search_was_refined_in_PBE0-D3(BJ)_in_dft": ["MnI", "CO"]}, "checks_against_measurements": ["On 24 measured vertical ionisation energies of transition metals' compounds (d⁰ and d¹⁰ halides and oxides, metallocenes and two carbonyls), ωB97M-V is off by a mean of 0.22 eV (2.3%), which passes the limit of 5% that was set beforehand, as do its trends. It had no case like this one, so this counts as unchecked.", "On 23 measured adiabatic ionisation energies of transition metals' compounds (small oxides, carbonyls, Cp compounds and three monofluorides), ωB97M-V is off by a mean of 0.22 eV (2.9%), which passes the limit of 5% that was set beforehand, as do its trends. It had no case like this one, so this counts as unchecked.", "On 36 measured adiabatic electron affinities of transition metals' compounds (mostly oxides and carbonyls, with only two halides), ωB97M-V is off by a mean of 0.20 eV (9.8%), which passes the limit of 12% that was set beforehand, as do its trends. It had no case like this one, so this counts as unchecked.", "On 14 measured vertical detachment energies (two thirds of them of metal halides' closed-shell anions), ωB97M-V is off by a mean of 0.13 eV (2.7%), but that is too few to judge. It gave no value for 1 more. Its mean signed error is -2.0%, and its largest is 0.22 eV. Its differences between related molecules are 17% off, and 5 of the 5 that are clearly not zero have the right sign. The other methods' mean errors are PBE0-D3(BJ) 11.1% on 14, r²SCAN-D4 15.0% on 14, B2GP-PLYP-D3(BJ) 5.4% on 14, CCSD(T) 1.2% on 14.", "On 16 measured thresholds of dissociative ionisation (of halomethanes, three hydrides and three carbonyls), ωB97M-V is off by a mean of 0.25 eV (2.1%), which passes the limit of 3% that was set beforehand, as do its trends. It had no case like this one, so this counts as unchecked.", "Vertical affinities and the other thresholds have no check of their own."], "check_of_the_search": "120 of these molecules, of up to 25 atoms, were drawn at random and calculated again from other starts, with twice the search. Of 63 main-group ones, 59 kept their ionisation energies and adiabatic affinity within 0.05 eV (about 0.5% of an ionisation energy), and in 1 a value changed by over 0.2 eV or only one search found the ion. Of 57 with a transition metal, 54 kept their ionisation energies and adiabatic affinity within 0.05 eV (about 0.5% of an ionisation energy), and in none a value changed by over 0.2 eV or only one search found the ion.", "check_in_a_second_code": "Psi4 1.11 repeated ωB97M-V's single points for 56 small molecules drawn at random, from its own first guess and with no search for the electronic state. Of 99 adiabatic ionisation energies and affinities, 88 agree within 0.02 eV (about 0.2% of an ionisation energy, or 1% of an affinity), and 9 differ by over 0.1 eV. In 8 of those Psi4's total energies are the higher, as they would be if it stopped in a higher state. The median difference is 0.3 meV. ", "doubts": ["ωB97X-D3(BJ)'s bonds from iodine to heavy atoms are often 1 to 2% shorter than PBE0-D3(BJ)'s, and probably too short and stiff. We estimate that this lowers every method's vertical affinity and detachment energy by about 0.05 eV for each iodine, and by up to 0.3 eV (10 to 17%) in SnI4.", "Some of these results are doubtful; see the notes after them."], "ionisation": {"vertical_ionisation_energy": {"eV": {"ωB97M-V": 7.56, "PBE0-D3(BJ)": 7.56, "r²SCAN-D4": 7.58, "B2GP-PLYP-D3(BJ)": 7.19, "CCSD(T)": 7.27}, "agreement": "They agree on its sign, and span 0.39 eV (5% of ωB97M-V's).", "of_which_eV": {"spin–orbit": -0.02}}, "adiabatic_ionisation_energy": {"eV": {"ωB97M-V": 7.05, "PBE0-D3(BJ)": 7.16, "r²SCAN-D4": 7.34, "B2GP-PLYP-D3(BJ)": 6.71, "CCSD(T)": 6.85}, "agreement": "They agree on its sign, and span 0.63 eV (9% of ωB97M-V's).", "of_which_eV": {"zero-point": 0.0, "spin–orbit": -0.01}}, "the_ion's_relaxation_from_the_neutral's_structure_in_ωB97M-V_eV": -0.51, "the_orbital_that_is_emptied_in_ωB97M-V": {"percent_on": {"Mn 3d": 46, "C 2p": 29, "O 2p": 16, "I 5p": 5, "beyond the free atoms' filled and partly filled shells": 4}, "rms_radius_Å": 1.7, "without_that_electron_it_is_a": "sextet"}}, "attachment": {"vertical_electron_affinity": {"eV": {"ωB97M-V": 1.25, "PBE0-D3(BJ)": 1.02, "r²SCAN-D4": 1.25, "B2GP-PLYP-D3(BJ)": 1.08, "CCSD(T)": 1.16}, "agreement": "They agree on its sign, and span 0.23 eV (18% of ωB97M-V's).", "of_which_eV": {"spin–orbit": -0.01}}, "adiabatic_electron_affinity": {"eV": {"ωB97M-V": 1.24, "PBE0-D3(BJ)": 1.37, "r²SCAN-D4": 1.62, "B2GP-PLYP-D3(BJ)": 1.19, "CCSD(T)": 1.4}, "agreement": "They agree on its sign, and span 0.43 eV (35% of ωB97M-V's).", "of_which_eV": {"zero-point": 0.01, "spin–orbit": -0.01}}, "anion's_vertical_detachment_energy": {"eV": {"ωB97M-V": 1.56, "PBE0-D3(BJ)": 1.64, "r²SCAN-D4": 1.82, "B2GP-PLYP-D3(BJ)": 1.44, "CCSD(T)": 1.6}, "agreement": "They agree on its sign, and span 0.38 eV (24% of ωB97M-V's).", "of_which_eV": {"spin–orbit": -0.01}}, "the_ion's_relaxation_from_the_neutral's_structure_in_ωB97M-V_eV": 0.01, "the_extra_electron's_orbital_in_the_relaxed_anion_in_ωB97M-V": {"percent_on": {"Mn 3d": 42, "C 2p": 32, "O 2p": 20, "beyond the free atoms' filled and partly filled shells": 5}, "rms_radius_Å": 1.6, "without_that_electron_it_is_a": "quintet"}}, "breaking": {"a_threshold_is": "The least energy that an electron has to bring, for two parts at rest in their lowest forms. An ion can appear later than that, since no barrier or rate of breaking is calculated, and attachment happens only at the molecule's resonances, which aren't calculated either. A negative threshold means that the step gives out energy. To break a bond into neutrals or an ion pair, an electron usually has to excite the molecule first, which can take several eV more than the energy given. Only the breaks that are listed were calculated, and another, such as one within a ligand or the loss of H2 or HX, may need less.", "breaks": [{"parts": [{"species": "Mn(CO)", "name": "carbonylmanganese", "spins": {"Mn(CO)": "sextet", "Mn(CO)⁺": "septet", "Mn(CO)⁻": "quintet"}, "in_ωB97M-V_eV": {"adiabatic ionisation energy": 7.12, "adiabatic electron affinity, to Mn(CO)⁻ (rearranged)": 0.16}, "notes": ["Mn(CO) has its CO only loosely held, 4.1 Å from Mn at the nearest, with no true bond.", "Mn(CO)⁻ has 1 new Mn–C contact at a bonding distance (2.06 Å)."]}, {"species": "I", "name": "iodine atom", "spins": {"I": "doublet", "I⁺": "triplet", "I⁻": "singlet"}, "in_ωB97M-V_eV": {"adiabatic ionisation energy": 10.32, "adiabatic electron affinity": 2.92}}], "thresholds": [{"bond dissociation energy at 0 K": "MnI(CO) → Mn(CO) + I", "eV": {"ωB97M-V": 2.6, "PBE0-D3(BJ)": 3.26, "r²SCAN-D4": 3.78, "B2GP-PLYP-D3(BJ)": 2.49, "CCSD(T)": 2.55}, "agreement": "They agree on its sign, and span 1.29 eV (50% of ωB97M-V's).", "of_which_eV": {"zero-point": -0.08, "spin–orbit": -0.29}}, {"dissociative ionisation": "e⁻ + MnI(CO) → Mn(CO)⁺ + I + 2 e⁻", "eV": {"ωB97M-V": 9.72, "PBE0-D3(BJ)": 9.87, "r²SCAN-D4": 10.18, "B2GP-PLYP-D3(BJ)": 9.33, "CCSD(T)": 9.48}, "agreement": "They agree on its sign, and span 0.85 eV (9% of ωB97M-V's).", "of_which_eV": {"zero-point": -0.04, "spin–orbit": -0.29}, "dissociation_energy_of_MnI(CO)⁺_into_these_in_ωB97M-V_eV": 2.67}, {"dissociative ionisation": "e⁻ + MnI(CO) → Mn(CO) + I⁺ + 2 e⁻", "eV": {"ωB97M-V": 12.93, "PBE0-D3(BJ)": 13.63, "r²SCAN-D4": 14.16, "B2GP-PLYP-D3(BJ)": 12.76, "CCSD(T)": 12.8}, "agreement": "They agree on its sign, and span 1.40 eV (11% of ωB97M-V's).", "of_which_eV": {"zero-point": -0.08, "spin–orbit": -0.5}, "dissociation_energy_of_MnI(CO)⁺_into_these_in_ωB97M-V_eV": 5.88}, {"dissociative attachment": "e⁻ + MnI(CO) → Mn(CO)⁻ (rearranged) + I", "eV": {"ωB97M-V": 2.45, "PBE0-D3(BJ)": 2.71, "r²SCAN-D4": 2.8, "B2GP-PLYP-D3(BJ)": 2.48, "CCSD(T)": 2.41}, "agreement": "They agree on its sign, and span 0.39 eV (16% of ωB97M-V's).", "of_which_eV": {"zero-point": -0.06, "spin–orbit": -0.29}, "dissociation_energy_of_MnI(CO)⁻_into_these_in_ωB97M-V_eV": 3.69}, {"dissociative attachment": "e⁻ + MnI(CO) → Mn(CO) + I⁻", "eV": {"ωB97M-V": -0.32, "PBE0-D3(BJ)": 0.3, "r²SCAN-D4": 0.77, "B2GP-PLYP-D3(BJ)": -0.42, "CCSD(T)": -0.39}, "agreement": "They disagree on its sign, and span 1.19 eV (372% of ωB97M-V's).", "of_which_eV": {"zero-point": -0.08, "spin–orbit": 0.02}, "dissociation_energy_of_MnI(CO)⁻_into_these_in_ωB97M-V_eV": 0.92}, {"ion pair": "e⁻ + MnI(CO) → Mn(CO)⁺ + I⁻ + e⁻", "eV": {"ωB97M-V": 6.8, "PBE0-D3(BJ)": 6.9, "r²SCAN-D4": 7.18, "B2GP-PLYP-D3(BJ)": 6.41, "CCSD(T)": 6.54}, "agreement": "They agree on its sign, and span 0.77 eV (11% of ωB97M-V's).", "of_which_eV": {"zero-point": -0.04, "spin–orbit": 0.02}}]}, {"parts": [{"species": "MnI", "name": "manganese monoiodide", "spins": {"MnI": "septet", "MnI⁺": "sextet", "MnI⁻": "sextet"}, "in_ωB97M-V_eV": {"adiabatic ionisation energy": 7.5, "adiabatic electron affinity": 1.73}}, {"species": "CO", "name": "carbon monoxide", "spins": {"CO": "singlet", "CO⁺": "doublet"}, "in_ωB97M-V_eV": {"adiabatic ionisation energy": 14.21}, "notes": ["No form of CO⁻ was found that holds its electron and lies less than 1 eV above CO, in ωB97X-D3(BJ) and without zero-point energy."]}], "thresholds": [{"bond dissociation energy at 0 K": "MnI(CO) → MnI + CO", "eV": {"ωB97M-V": 0.64, "PBE0-D3(BJ)": 0.76, "r²SCAN-D4": 0.97, "B2GP-PLYP-D3(BJ)": 0.31, "CCSD(T)": 0.41}, "agreement": "They agree on its sign, and span 0.66 eV (103% of ωB97M-V's).", "of_which_eV": {"zero-point": -0.06, "spin–orbit": 0.0}}, {"dissociative ionisation": "e⁻ + MnI(CO) → MnI⁺ + CO + 2 e⁻", "eV": {"ωB97M-V": 8.14, "PBE0-D3(BJ)": 8.32, "r²SCAN-D4": 8.58, "B2GP-PLYP-D3(BJ)": 7.86, "CCSD(T)": 8.02}, "agreement": "They agree on its sign, and span 0.72 eV (9% of ωB97M-V's).", "of_which_eV": {"zero-point": -0.06, "spin–orbit": -0.03}, "dissociation_energy_of_MnI(CO)⁺_into_these_in_ωB97M-V_eV": 1.09}, {"dissociative ionisation": "e⁻ + MnI(CO) → MnI + CO⁺ + 2 e⁻", "eV": {"ωB97M-V": 14.86, "PBE0-D3(BJ)": 14.74, "r²SCAN-D4": 14.81, "B2GP-PLYP-D3(BJ)": 14.33, "CCSD(T)": 14.4}, "agreement": "They agree on its sign, and span 0.53 eV (4% of ωB97M-V's).", "of_which_eV": {"zero-point": -0.06, "spin–orbit": 0.0}, "dissociation_energy_of_MnI(CO)⁺_into_these_in_ωB97M-V_eV": 7.8}, {"dissociative attachment": "e⁻ + MnI(CO) → MnI⁻ + CO", "eV": {"ωB97M-V": -1.09, "PBE0-D3(BJ)": -0.61, "r²SCAN-D4": -0.27, "B2GP-PLYP-D3(BJ)": -1.24, "CCSD(T)": -1.19}, "agreement": "They agree on its sign, and span 0.97 eV (89% of ωB97M-V's).", "of_which_eV": {"zero-point": -0.08, "spin–orbit": 0.01}, "dissociation_energy_of_MnI(CO)⁻_into_these_in_ωB97M-V_eV": 0.15}, {"ion pair": "e⁻ + MnI(CO) → MnI⁻ + CO⁺ + e⁻", "eV": {"ωB97M-V": 13.13, "PBE0-D3(BJ)": 13.36, "r²SCAN-D4": 13.57, "B2GP-PLYP-D3(BJ)": 12.78, "CCSD(T)": 12.8}, "agreement": "They agree on its sign, and span 0.79 eV (6% of ωB97M-V's).", "of_which_eV": {"zero-point": -0.07, "spin–orbit": 0.01}}]}], "notes": ["In ωB97M-V the lowest dissociative ionisation here is e⁻ + MnI(CO) → MnI⁺ + CO + 2 e⁻, at 8.14 eV. It's the lowest in the other methods too.", "In ωB97M-V the lowest dissociative attachment here is e⁻ + MnI(CO) → MnI⁻ + CO, at -1.09 eV. It's the lowest in the other methods too."]}, "structures": [{"species": "MnI(CO)", "spin": "quintet", "⟨S²⟩_in_ωB97M-V": 6.33, "spins_relaxed": ["singlet", "triplet", "quintet"], "starts_relaxed": {"by the learned potential": 46, "by DFT": 15}, "in_ωB97X-D3(BJ)": {"parts": [{"part": "Mn", "count": 1, "Hirshfeld_charge_e": 0.34, "Hirshfeld_spin": 4.18}, {"part": "I", "count": 1, "distances_Å": {"Mn–I": 2.51}, "Hirshfeld_charge_e": -0.27, "Hirshfeld_spin": 0.07}, {"part": "CO", "count": 1, "distances_Å": {"Mn–C": 1.934}, "Hirshfeld_charge_e": -0.07, "Hirshfeld_spin": -0.26}], "angles_degrees": {"C–Mn–I": [180]}, "zero_point_energy_eV": 0.219, "harmonic_wavenumbers_cm⁻¹": "46 48 227 309 352 468 2085", "atoms_Å": "Mn 0.000 0.000 0.000; I -1.964 0.778 1.356; C 1.512 -0.591 -1.051; O 2.409 -0.940 -1.673"}}, {"species": "MnI(CO)⁺", "spin": "sextet", "⟨S²⟩_in_ωB97M-V": 8.76, "spins_relaxed": ["doublet", "quartet", "sextet"], "starts_relaxed": {"by the learned potential": 32, "by DFT": 8}, "in_ωB97X-D3(BJ)": {"parts": [{"part": "Mn", "count": 1, "Hirshfeld_charge_e": 0.69, "Hirshfeld_spin": 4.75}, {"part": "I", "count": 1, "distances_Å": {"Mn–I": 2.422}, "Hirshfeld_charge_e": 0.01, "Hirshfeld_spin": 0.19}, {"part": "CO", "count": 1, "distances_Å": {"Mn–C": 2.263}, "Hirshfeld_charge_e": 0.31, "Hirshfeld_spin": 0.07}], "angles_degrees": {"C–Mn–I": [179]}, "zero_point_energy_eV": 0.216, "harmonic_wavenumbers_cm⁻¹": "30 33 197 251 253 357 2364", "atoms_Å": "Mn 0.000 0.000 0.000; I -1.900 0.767 1.292; C 1.775 -0.694 -1.220; O 2.648 -1.032 -1.822"}}, {"species": "MnI(CO)⁻", "spin": "quartet", "⟨S²⟩_in_ωB97M-V": 4.53, "spins_relaxed": ["doublet", "quartet", "sextet"], "starts_relaxed": {"by the learned potential": 32, "by DFT": 12}, "in_ωB97X-D3(BJ)": {"parts": [{"part": "Mn", "count": 1, "Hirshfeld_charge_e": 0.01, "Hirshfeld_spin": 3.65}, {"part": "I", "count": 1, "distances_Å": {"Mn–I": 2.599}, "Hirshfeld_charge_e": -0.45, "Hirshfeld_spin": 0.07}, {"part": "CO", "count": 1, "distances_Å": {"Mn–C": 1.788}, "Hirshfeld_charge_e": -0.55, "Hirshfeld_spin": -0.72}], "angles_degrees": {"C–Mn–I": [180]}, "zero_point_energy_eV": 0.213, "harmonic_wavenumbers_cm⁻¹": "60 62 192 384 387 535 1811", "atoms_Å": "Mn 0.000 0.000 0.000; I -2.038 0.829 1.384; C 1.401 -0.561 -0.960; O 2.339 -0.934 -1.605"}}], "notes_on_the_results": {"doubts": ["ωB97M-V is 0.45 eV from CCSD(T) for e⁻ + MnI(CO) → MnI + CO⁺ + 2 e⁻, so the main value is unsure.", "The spin–orbit shift, which is only rough for a transition metal's ions, is 0.50 eV for e⁻ + MnI(CO) → Mn(CO) + I⁺ + 2 e⁻.", "In the reference determinant of CCSD(T), MnI(CO) is a mixture of spins (⟨S²⟩ is 6.60, against 6.00 for a pure quintet), which makes CCSD(T) and B2GP-PLYP-D3(BJ) less sure.", "In ωB97M-V, MnI(CO)⁻ is a mixture of spins (⟨S²⟩ is 4.53, against 3.75 for a pure quartet), and no energy is corrected for that.", "In ωB97M-V, Mn(CO)⁻ is a mixture of spins (⟨S²⟩ is 6.78, against 6.00 for a pure quintet), and no energy is corrected for that.", "In ωB97M-V, MnI(CO)⁻ at the neutral's structure is a mixture of spins (⟨S²⟩ is 4.55, against 3.75 for a pure quartet), and no energy is corrected for that.", "In r²SCAN-D4, MnI(CO)⁻ at the neutral's structure slid away from the electronic state that it started in.", "The lowest state of MnI(CO)⁻ at the neutral's structure differs from the neutral's by more than one electron's orbital, so a spectrum's first strong band may be another's.", "In the reference determinant of CCSD(T), MnI(CO) at the anion's structure is a mixture of spins (⟨S²⟩ is 6.57, against 6.00 for a pure quintet), which makes CCSD(T) and B2GP-PLYP-D3(BJ) less sure."]}, "run_times": ["search over shapes, conformers and spins, with the learned potential OrbMol-v2, 2 runs (3 to 4 atoms): 12 to 17 s each on 4 vCPUs (AMD EPYC).", "ωB97X-D3(BJ) relaxations of a neutral species, with its vibrations, and its single points in four functionals and with spin–orbit coupling, and its ions at that structure, its Hartree–Fock orbitals and its dipole in small fields, in PySCF, 5 runs (1 to 4 atoms): 21 to 1,101 s each on 4 vCPUs (AMD EPYC).", "CCSD(T) in a quadruple-zeta basis, in PySCF, 12 runs (2 to 4 atoms): 64 to 577 s each on 8 vCPUs (AMD EPYC, Intel Xeon).", "search over the ions' shapes, conformers and spins, with the learned potential OrbMol-v2, 2 runs (3 to 4 atoms): 26 to 28 s each on 4 vCPUs (AMD EPYC).", "ωB97X-D3(BJ) relaxations of a cation, with its vibrations, and its single points in four functionals and with spin–orbit coupling, in PySCF, 5 runs (1 to 4 atoms): 26 to 393 s each on 4 vCPUs (AMD EPYC).", "ωB97X-D3(BJ) relaxations of an anion, with its vibrations, and its single points in four functionals and with spin–orbit coupling, in PySCF, 4 runs (1 to 4 atoms): 39 to 1,095 s each on 4 vCPUs (AMD EPYC).", "ωB97X-D3(BJ) relaxations of a cation, with a single point in ωB97M-V, in PySCF (3 atoms): 25 s on 4 vCPUs (AMD EPYC).", "ωB97X-D3(BJ) relaxations of an anion, with a single point in ωB97M-V, in PySCF (3 atoms): 34 s on 4 vCPUs (AMD EPYC).", "CCSD(T) in a quadruple-zeta basis, in PySCF, 5 runs (1 to 2 atoms): 7 to 45 s each on 4 vCPUs (AMD EPYC).", "ωB97X-D3(BJ) relaxations of an anion, in PySCF (2 atoms): 14 s on 4 vCPUs (AMD EPYC)."]}